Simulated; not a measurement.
{"series": "Rh on Ti's site in different crystals", "what_changes": "the host, in order of its band gap", "about": "These values are gathered from the members' own records, and the series may have further members that aren't given here. A pair of members is compared in the methods that have both. The methods disagree on it if two put it in opposite orders, each by more than any stated margin, and it's otherwise too close to tell if one is within that margin. Signs are counted likewise. A percentage is null where the mean size is within the margin. Agreement between methods doesn't show that they're right.", "quantities": [{"quantity": "the donor level, at which it stops being positive, in eV below the conduction-band bottom", "methods_and_checks": ["Each member is one guest atom in a supercell at one k-point, corrected for the cell's size, and usually by a larger cell in r²SCAN, which in narrow gaps has four. With VASP its structures were searched for in PBEsol and relaxed in r²SCAN, with rVV10 where that is named. The hybrids HSE06 and DD-RSH-CAM, in our DFT code, start mainly from those and from each other's, and r²SCAN's levels are set against HSE06's band edges, so the three aren't independent. Spin–orbit coupling is left out. Where an element has several sites, members may be on different ones. A value that isn't settled is left out, and the members' own records have further doubts. On 104 measured levels r²SCAN was 14% of the gap off on average, which passed our mark. It missed on 3d metals on a site and in Ge. On 105 measured levels HSE06 was 13% of the gap off on average, which passed our mark. It missed on 3d metals on a site, on interstitials and in Ge. On 98 measured levels DD-RSH-CAM was 16% of the gap off on average, which passed our mark. It missed on 3d metals on a site, on interstitials, in Ge, on single acceptors, on interstitial hydrogen and on 3d metals. The tests of the method as it's run here weren't blind: the calculation, and our rules for which values count, were refined after results on those cases had been seen, though nothing was fitted to them. In earlier blind tests against measurement, all three passed our mark on hydrogen and missed it on single donors, and r²SCAN passed it on 3d metals and missed it on single acceptors. A level in the gap is never negative, so the tally of signs says nothing here."], "members": [{"member": "PbTiO3 (P4mm)", "r²SCAN": 2.45, "HSE06": 2.68, "DD-RSH-CAM": 3.34}, {"member": "TiO2 (P4_2/mnm)", "note": "It isn't settled in DD-RSH-CAM. It has no larger supercell.", "r²SCAN": 2.32, "HSE06": 2.6}, {"member": "BaTiO3 (P4mm)", "note": "The host is probably unstable at 0 K.", "r²SCAN": 2.11, "HSE06": 2.38, "DD-RSH-CAM": 2.95}, {"member": "SrTiO3 (Pm-3m)", "note": "The host is probably unstable at 0 K.", "r²SCAN": 2.14, "HSE06": 2.39, "DD-RSH-CAM": 3.01}, {"member": "TiO2 (I4_1/amd)", "r²SCAN": 2.07, "HSE06": 2.32, "DD-RSH-CAM": 3.04}, {"member": "BaTiO3 (R3m)", "note": "At a charge of −3 the larger supercell gave no usable energy for its lowest state.", "r²SCAN": 2.56, "HSE06": 2.98, "DD-RSH-CAM": 3.64}, {"member": "Pb2ZrTiO6 (R3m)", "r²SCAN": 2.94, "HSE06": 3.22, "DD-RSH-CAM": 3.56}], "agreement": {"margin": 0.05, "all methods": {"on_each_member's_sign": {"agree": 7, "disagree": 0}, "on_each_pair's_order": {"agree": 17, "disagree": 2, "too_close_to_tell": 2}}, "HSE06 against r²SCAN": {"on_each_member's_sign": {"agree": 7, "disagree": 0}, "on_each_pair's_order": {"agree": 19, "disagree": 0, "too_close_to_tell": 2}, "mean_difference": 0.283, "mean_absolute_difference_as_percent_of_the_mean_size": 11.9, "mean_absolute_difference_in_changes_between_members_as_percent_of_their_mean_size": 17.3}, "DD-RSH-CAM against r²SCAN": {"on_each_member's_sign": {"agree": 6, "disagree": 0}, "on_each_pair's_order": {"agree": 11, "disagree": 1, "too_close_to_tell": 3}, "mean_difference": 0.878, "mean_absolute_difference_as_percent_of_the_mean_size": 36.9, "mean_absolute_difference_in_changes_between_members_as_percent_of_their_mean_size": 45.1}}}, {"quantity": "the acceptor level, at which it turns negative, in eV above the valence-band top", "methods_and_checks": ["Each member is one guest atom in a supercell at one k-point, corrected for the cell's size, and usually by a larger cell in r²SCAN, which in narrow gaps has four. With VASP its structures were searched for in PBEsol and relaxed in r²SCAN, with rVV10 where that is named. The hybrids HSE06 and DD-RSH-CAM, in our DFT code, start mainly from those and from each other's, and r²SCAN's levels are set against HSE06's band edges, so the three aren't independent. Spin–orbit coupling is left out. Where an element has several sites, members may be on different ones. A value that isn't settled is left out, and the members' own records have further doubts. On 104 measured levels r²SCAN was 14% of the gap off on average, which passed our mark. It missed on 3d metals on a site and in Ge. On 105 measured levels HSE06 was 13% of the gap off on average, which passed our mark. It missed on 3d metals on a site, on interstitials and in Ge. On 98 measured levels DD-RSH-CAM was 16% of the gap off on average, which passed our mark. It missed on 3d metals on a site, on interstitials, in Ge, on single acceptors, on interstitial hydrogen and on 3d metals. The tests of the method as it's run here weren't blind: the calculation, and our rules for which values count, were refined after results on those cases had been seen, though nothing was fitted to them. In earlier blind tests against measurement, all three passed our mark on hydrogen and missed it on single donors, and r²SCAN passed it on 3d metals and missed it on single acceptors. A level in the gap is never negative, so the tally of signs says nothing here."], "members": [{"member": "PbTiO3 (P4mm)", "r²SCAN": 0.93, "HSE06": 0.82, "DD-RSH-CAM": 1.04}, {"member": "TiO2 (P4_2/mnm)", "note": "It has no larger supercell.", "r²SCAN": 1.33, "HSE06": 1.21, "DD-RSH-CAM": 1.41}, {"member": "BaTiO3 (P4mm)", "note": "The host is probably unstable at 0 K.", "r²SCAN": 1.33, "HSE06": 1.09, "DD-RSH-CAM": 1.4}, {"member": "SrTiO3 (Pm-3m)", "note": "The host is probably unstable at 0 K.", "r²SCAN": 1.44, "HSE06": 1.19, "DD-RSH-CAM": 1.53}, {"member": "TiO2 (I4_1/amd)", "r²SCAN": 2.1, "HSE06": 2.03, "DD-RSH-CAM": 2.39}, {"member": "BaTiO3 (R3m)", "note": "At a charge of −3 the larger supercell gave no usable energy for its lowest state.", "r²SCAN": 1.58, "HSE06": 1.44, "DD-RSH-CAM": 1.78}, {"member": "Pb2ZrTiO6 (R3m)", "r²SCAN": 1.25, "HSE06": 0.98, "DD-RSH-CAM": 1.01}], "agreement": {"margin": 0.05, "all methods": {"on_each_member's_sign": {"agree": 7, "disagree": 0}, "on_each_pair's_order": {"agree": 18, "disagree": 0, "too_close_to_tell": 3}}, "HSE06 against r²SCAN": {"on_each_member's_sign": {"agree": 7, "disagree": 0}, "on_each_pair's_order": {"agree": 19, "disagree": 0, "too_close_to_tell": 2}, "mean_difference": -0.171, "mean_absolute_difference_as_percent_of_the_mean_size": 12.0, "mean_absolute_difference_in_changes_between_members_as_percent_of_their_mean_size": 23.4}, "DD-RSH-CAM against r²SCAN": {"on_each_member's_sign": {"agree": 7, "disagree": 0}, "on_each_pair's_order": {"agree": 19, "disagree": 0, "too_close_to_tell": 2}, "mean_difference": 0.0857, "mean_absolute_difference_as_percent_of_the_mean_size": 10.8, "mean_absolute_difference_in_changes_between_members_as_percent_of_their_mean_size": 43.9}}}, {"quantity": "formation energy from the elements at 0 K, with the Fermi level in mid-gap, in eV", "methods_and_checks": ["The guest comes from its element at 0 K, and any atom that it replaces returns to its own, so no compound limits their chemical potentials. The Fermi level is in the middle of HSE06's gap, and each method has its own lowest charge there. The elements have r²SCAN's structures and magnetic orders in each method, but for weak moments and moves worth under 0.05 eV, and any change that r²SCAN found in a larger supercell is added in each. Unless it's noted otherwise, the r²SCAN and rev-vdW-DF2 values are VASP's, shifted by our DFT code's difference from it on single points in r²SCAN. The HSE06 value comes from the same code and supercells as its levels, with no dispersion forces. The rev-vdW-DF2 value comes from single points in VASP on r²SCAN's structures and spins, at each charge within 0.5 eV of the lowest in r²SCAN. HSE06's and rev-vdW-DF2's formation energies haven't been checked against measurements."], "members": [{"member": "PbTiO3 (P4mm)", "note": "HSE06's value rests on elemental Rh and Ti, and a hybrid is poorly suited to a metal with partly filled d bands.", "r²SCAN": 7.91, "HSE06": 7.68, "rev-vdW-DF2": 7.66}, {"member": "TiO2 (P4_2/mnm)", "note": "It has no larger supercell.", "r²SCAN": 7.34, "rev-vdW-DF2": 7.11}, {"member": "BaTiO3 (P4mm)", "note": "HSE06's value rests on elemental Rh and Ti, and a hybrid is poorly suited to a metal with partly filled d bands. The host is probably unstable at 0 K.", "r²SCAN": 7.66, "HSE06": 7.34, "rev-vdW-DF2": 7.46}, {"member": "SrTiO3 (Pm-3m)", "note": "HSE06's value rests on elemental Rh and Ti, and a hybrid is poorly suited to a metal with partly filled d bands. The host is probably unstable at 0 K.", "r²SCAN": 7.71, "HSE06": 7.37, "rev-vdW-DF2": 7.48}, {"member": "TiO2 (I4_1/amd)", "note": "HSE06's value rests on elemental Rh and Ti, and a hybrid is poorly suited to a metal with partly filled d bands.", "r²SCAN": 8.53, "HSE06": 8.38, "rev-vdW-DF2": 8.35}, {"member": "BaTiO3 (R3m)", "note": "At a charge of −3 the larger supercell gave no usable energy for its lowest state.", "r²SCAN": 7.63, "rev-vdW-DF2": 7.42}, {"member": "Pb2ZrTiO6 (R3m)", "note": "HSE06's value rests on elemental Rh and Ti, and a hybrid is poorly suited to a metal with partly filled d bands.", "r²SCAN": 7.32, "HSE06": 6.94, "rev-vdW-DF2": 7.11}], "agreement": {"margin": 0.1, "all methods": {"on_each_member's_sign": {"agree": 7, "disagree": 0}, "on_each_pair's_order": {"agree": 17, "disagree": 0, "too_close_to_tell": 4}}, "rev-vdW-DF2 against r²SCAN": {"on_each_member's_sign": {"agree": 7, "disagree": 0}, "on_each_pair's_order": {"agree": 17, "disagree": 0, "too_close_to_tell": 4}, "mean_difference": -0.216, "mean_absolute_difference_as_percent_of_the_mean_size": 2.8, "mean_absolute_difference_in_changes_between_members_as_percent_of_their_mean_size": 6.0}, "HSE06 against r²SCAN": {"on_each_member's_sign": {"agree": 5, "disagree": 0}, "on_each_pair's_order": {"agree": 9, "disagree": 0, "too_close_to_tell": 1}, "mean_difference": -0.284, "mean_absolute_difference_as_percent_of_the_mean_size": 3.6, "mean_absolute_difference_in_changes_between_members_as_percent_of_their_mean_size": 21.3}}}]}